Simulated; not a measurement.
{"formula": "NaYRuH6", "space_group": "F-43m", "property": "point defect", "of": {"defect": "interstitial H"}, "method": {"name": "HSE06 supercell at one k-point, with the atoms held where r²SCAN left them after a search in PBEsol, and corrected for its size", "program": "VASP 6.6.1, with our DFT code for the band gap and the permittivities, and pydefect 0.10.1 for the correction", "known_error": "Hydrogen's levels were 0.09 eV from measured ones on average in eight semiconductors, though in wide gaps it came out deep where a shallow state is also seen."}, "notes": ["Charges from +1 to −1 were calculated, in a supercell of 72 atoms whose images lie 9.9 Å apart. There, at one mean-value k-point, away from Γ, VASP relaxed eleven defect structures with PBEsol, and then, with r²SCAN, the best at each charge that the defect held. A relaxation stops, often at its first step in the second functional, once it is predicted to gain under 4 meV more in the first or 8 meV in the second, and that gain is counted. One that runs out of steps may have up to 50 meV left. The size correction (after Kumagai and Oba) uses a static permittivity of 11.8.", "Only its likeliest places were calculated, so a lower one may have been missed. Only the nearest neighbours are listed, so longer bonds may be left out.", "In such a compound of Ru, HSE06's gap may be too wide as well as too narrow, and the levels' depths err with it.", "The remaining notes are on the crystal's structure and ground state.", "The gap in r²SCAN is typically 20 to 30% too narrow, by our tests."], "values": {"host_band_gap_eV": 3.95, "stable_charges": [1, -1], "transition_levels": [{"charges": "+1/-1", "above_valence_band_eV": 3.31, "below_conduction_band_eV": 0.63}]}, "structure": {"cell": {"a": 6.994}, "sites": [["Na", "4a", 0, 0, 0], ["Y", "4b", 0.5, 0.5, 0.5], ["Ru", "4c", 0.25, 0.25, 0.25], ["H", "24g", 0.0075, 0.25, 0.25]], "relaxed_in": "r²SCAN", "starting_structure": "a calculated one, made by putting other elements into a structure from the Materials Project or the Crystallography Open Database and relaxing it with the learned potential PET-OMat"}, "ground_state": {"method": "r²SCAN", "program": "our DFT code", "energy_above_hull_meV_per_atom": 0, "magnetic_order": "none"}, "notes_on_the_results": {"notes": ["VASP then ran HSE06 on four of the defect's structures and on the perfect cell, with the atoms held. Those are the states that were stable in r²SCAN or might become so, and the hybrid hasn't tested any other charge. The valence-band top is the perfect cell's highest level, moved by r²SCAN's step from its k-point to the true top, and the gap of 3.9 eV is HSE06's by our DFT code.", "As the Fermi level rises through the gap, the defect's charge goes from +1 to −1. (+1/−1) lies 3.31 eV above the valence-band top and 0.63 eV below the conduction-band bottom. It takes more than one electron at once (negative U), and there the charge 0 lies 0.46 eV higher.", "Counting from the valence-band top, the study from r²SCAN's energies, in the same gap, has (+1/−1) at 3.28 eV.", "At a charge of −1, it has 6 H at 1.81 to 1.86 Å. At a charge of +1, it has 1 Ru at 1.61 Å, 2 H at 1.62 to 1.79 Å, 1 Na at 2.03 Å and 1 Y at 2.19 Å."]}, "run_times": {"this_property": ["Our DFT code, r²SCAN single point (9 atoms, 5×5×5 k-mesh): 5 s on 4 vCPUs (Intel Xeon).", "Our DFT code, HSE06 single point with band energies (9 atoms, 5×5×5 k-mesh, bands at 3 k-points): 11 s on 16 vCPUs (Intel Xeon).", "Our DFT code, r²SCAN single point with band energies (9 atoms, 6×6×6 k-mesh, bands at 4 k-points): 8 s on 4 vCPUs (Intel Xeon).", "Our DFT code, r²SCAN DFPT Γ-point phonons, permittivity and Born charges with their ground state (9 atoms, 6×6×6 k-mesh, further k-points of its own for the field's response): 20 s on 16 vCPUs (Intel Xeon).", "pydefect, finite-size charge corrections, 16 runs: 2 to 3 s each on 4 vCPUs (AMD EPYC), summing to 34 s.", "Its runs, timed or not, include those on the perfect crystal, and the semilocal search for the defect's structures."]}}